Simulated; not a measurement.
{"formula": "SrMgIrO6", "space_group": "P312", "property": "Bader charges", "method": {"name": "r²SCAN, with Bader's analysis of the density", "program": "our DFT code", "known_error": "In our tests on over 100 crystals, our DFT code's and VASP's mean charges of an element differed by 0.01 e in the median, and by about 0.3 e at most, in perchlorates, where our DFT code's match a calculation with all the electrons."}, "notes": ["A Bader charge is not an oxidation state: in a salt it's usually smaller, and in an alloy it also counts how the atoms share the space.", "Our own script averages the atoms' charges, and gives any maximum of the density on a bond between two like atoms of a non-metal or metalloid to those atoms.", "Electrons between the atoms, as in an electride, count as an atom's unless the density has a maximum there.", "The values leave out spin–orbit coupling.", "The remaining notes are on the crystal's structure and ground state.", "Without a U, r²SCAN can turn an insulating oxide or halide with moments into a metal.", "The magnetic orders were compared without spin–orbit coupling, which is strong on Ir, and can change which is lowest.", "r²SCAN can give a metal moments that are too large, or that the real one lacks, and can choose the wrong order."], "caution": "The crystal's structure or ground state is in some doubt; see the notes after the results.", "structure": {"cell": {"a": 5.207, "c": 5.3}, "sites": [["Sr", "1a", 0, 0, 0], ["Mg", "1d", "1/3", "2/3", 0.5], ["Ir", "1f", "2/3", "1/3", 0.5], ["O", "6l", 0.387, 0.0261, 0.7005]], "relaxed_in": "r²SCAN", "starting_structure": "a calculated one from the Alexandria database"}, "values": {"mean_charges_e": {"Sr": 1.7, "Mg": 1.76, "Ir": 2.6, "O": -1.01}, "mean_basin_volumes_Å3": {"Sr": 17.7, "Mg": 4.5, "Ir": 9.6, "O": 15.4}}, "ground_state": {"method": "r²SCAN", "program": "our DFT code", "energy_above_hull_meV_per_atom": 167, "magnetic_order": "ferromagnetic", "kind_of_order_is_decided_in_this_method": false}, "notes_on_the_results": {"notes": ["The remaining notes are on the crystal's structure and ground state.", "The magnetic order is undecided, since the lowest states are too close to rank with confidence.", "The Ir ions lie on a symmetry axis and, by a rough count from the net moment, may have their d level partly filled. Uniform strains that split it led to no clearly lower state, but no run started from a Jahn–Teller distortion that alternates from ion to ion. So r²SCAN could have missed a gap that needs such a distortion, or an order of the orbitals or charges.", "Spin–orbit coupling takes the ground state's density of states at the Fermi level from 0.30 to 0.40 per eV per atom."]}, "run_times": {"this_property": ["Our DFT code, r²SCAN single point with Bader charges (9 atoms, 1,440 k-points, spin-polarised): 27 s on 16 vCPUs (AMD EPYC)."]}}